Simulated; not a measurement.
{"formula": "Sr3Pd2Sn3", "space_group": "Cmcm", "property": "Mössbauer parameters", "of": {"nucleus": "119Sn"}, "method": {"name": "r²SCAN", "program": "dft", "known_error": "In our tests its isomer shifts missed 27 measured ones by 0.12 mm/s on average, and its splittings were typically a quarter off, and too large for tin(II)."}, "notes": ["The parameters are for atoms at rest. Velocities are for the γ ray of 23.87 keV. The splitting has the sign of eQVzz, for the excited level's tabulated quadrupole moment Q of −132 mb (Stone, IAEA, INDC(NDS)-0833, 2021). A site's number counts its element's sites in the structure's order.", "The isomer shift is against CaSnO₃ or SnO₂, from the density at the nucleus by a straight line that is fitted to the measured shifts of 27 sites. How well it ranks similar crystals hasn't been tested.", "Spin–orbit coupling is left out, which can move the gradients at and beside Sn. In our tests it moved some heavy elements' by next to nothing, and Bi's in Bi₂Se₃ by over half."], "values": {"sites": {"Sn1": {"isomer_shift_mm_per_s": 1.9, "quadrupole_splitting_mm_per_s": -0.34, "Vzz_1e21_V_per_m2": 4.05, "asymmetry": 0.37, "Vzz_axis": "along c"}, "Sn2": {"isomer_shift_mm_per_s": 2.04, "quadrupole_splitting_mm_per_s": -1.33, "Vzz_1e21_V_per_m2": 15.5, "asymmetry": 0.46, "Vzz_axis": "along b"}}, "mean_isomer_shift_mm_per_s": 1.99}, "structure": {"cell": {"a": 4.765, "b": 11.405, "c": 16.22}, "sites": [["Sr", "4c", 0, 0.132, 0.25], ["Sr", "8f", 0, 0.4217, 0.1111], ["Pd", "8f", 0, 0.2897, 0.6002], ["Sn", "4c", 0, 0.8309, 0.25], ["Sn", "8f", 0, 0.1365, 0.0359]], "relaxed_in": "r²SCAN", "starting_structure": "a calculated one from the Alexandria database"}, "ground_state": {"method": "r²SCAN", "program": "dft", "energy_above_hull_meV_per_atom": 45, "magnetic_order": "none"}, "notes_on_the_results": {"notes": ["At Sn1, a coarser mesh of k-points changes the quadrupole splitting by 0.02 mm/s.", "By Löwdin's projections, Sn1's valence shell holds 1.32 s and 3.14 p electrons, of which the p orbital along the axis of Vzz holds 0.99 electrons, and the two across it 1.08 each on average; Sn2's valence shell holds 1.39 s and 2.78 p electrons, of which the p orbital along the axis of Vzz holds 0.80 electrons, and the two across it 0.99 each on average. These counts move charge from anions to cations, so they compare only between sites with like neighbours, and to about 0.03 electron. In our tests an imbalance of under 0.2 electron followed the gradient poorly. In a few test crystals an s electron was worth about +3.6 mm/s of shift, and a p electron −0.4."]}, "run_times": {"this_property": ["r²SCAN single point with electric field gradients, 2 runs (16 atoms): 19 s (288 k-points) and 31 s (480 k-points) on 16 vCPUs (AMD EPYC).", "r²SCAN single point (16 atoms, 288 k-points): 29 s on 16 vCPUs (AMD EPYC).", "Together these used 21 vCPU-minutes."]}}